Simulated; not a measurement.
{"formula": "Cs3MgH5", "space_group": "I4/mcm", "property": "surface energy and band edges", "of": {"face": "(1 1 0)", "terminations": ["half a plane of Cs, with Cs2H2 at 0.83 Å beneath it as cut", "half a plane of Cs, with 2 H at 0.63 Å beneath it as cut"]}, "method": {"name": "r²SCAN on a slab", "program": "dft"}, "notes": ["The cut leaves half of one plane on each side, and a face that ends in a whole plane can have very different values.", "The cut breaks 21.3 Cs–H (3.06 to 3.47 Å) bonds per nm², for the two new faces together.", "The slab's two sides differ, so its energy and stress are their means, and any pair of numbers is in the order of the terminations.", "The slab is bare and stoichiometric. A learned potential (PET-OMat) chose its cut.", "The remaining notes are on the crystal's structure and ground state.", "The gap in r²SCAN is typically 20 to 30% too narrow, by our tests."], "caution": "Some of these results are doubtful; see the notes after them.", "values": {"mean_surface_energy_J_per_m2": null, "ionisation_energy_eV": null, "electron_affinity_eV": null}, "structure": {"cell": {"a": 8.327, "c": 12.77}, "sites": [["Cs", "4a", 0, 0, 0.25], ["Cs", "8h", 0.1792, 0.6792, 0], ["Mg", "4b", 0, 0.5, 0.25], ["H", "4c", 0, 0, 0], ["H", "16l", 0.1256, 0.6256, 0.3373]], "relaxed_in": "r²SCAN", "starting_structure": "a measured one, of the deuterated compound, from the Crystallography Open Database", "slab": {"atoms": 108, "thickness_A": 17.7, "surface_cell": {"a": 8.69, "b": 17.37, "gamma": 85.4}}}, "ground_state": {"method": "r²SCAN", "program": "dft", "energy_above_hull_meV_per_atom": 0, "magnetic_order": "none"}, "notes_on_the_results": {"notes": ["As cut, the slab has an electric field inside, from a polar cut or from charge that passes between its sides, and it wasn't relaxed. Another termination of this face needn't have one. Such a field tilts a slab's levels, and makes its energy depend on its thickness. So its figures are unreliable, and none is given as a value."], "on_the_method": {"known_error": "None applies, since it gives no value."}}, "run_times": {"this_property": ["The learned potential PET-OMat, first guess at the structure, which DFT may not use (18 atoms): 10 s on 4 vCPUs (AMD EPYC).", "The learned potential PET-OMat, screening and relaxations of candidate slabs, 3 runs (at most 128 atoms): from 2.2 min (1 face) to 8.6 min (12 faces) on 16 vCPUs (AMD EPYC), summing to 14 min.", "r²SCAN relaxation in a fixed cell, 8 runs (4 k-points, cell with vacuum): from 19 s (54 atoms, 4 steps) to 45 s (108 atoms, 4 steps) on 16 vCPUs (AMD EPYC), summing to 3.5 min.", "r²SCAN single point, 15 runs: from 7 s (36 atoms, 30 k-points) to 5.7 min (108 atoms, 28 k-points, cell with vacuum) on 16 vCPUs (AMD EPYC), summing to 13 min.", "r²SCAN single point, 5 runs: from 9 s (18 atoms, 36 k-points) to 31 s (36 atoms, 4 k-points, cell with vacuum) on 4 vCPUs (AMD EPYC), summing to 91 s.", "r²SCAN single point with band energies, 4 runs (cell with vacuum): from 38 s (54 atoms, 9 k-points, bands at 13 k-points) to 1.9 min (108 atoms, 6 k-points, bands at 17 k-points) on 16 vCPUs (AMD EPYC), summing to 4.5 min.", "r²SCAN single point with band energies, 2 runs (18 atoms, bands at 1 k-point): 8 s (16 k-points) and 9 s (3×3×3 k-mesh) on 4 vCPUs (AMD EPYC).", "HSE06 single point, 5 runs: from 7 s (18 atoms, 3×3×3 k-mesh) to 54 s (72 atoms, 2 k-points, cell with vacuum) on 16 vCPUs (AMD EPYC), summing to 2.8 min.", "Together these used 10 vCPU-hours.", "These runs were for 5 cuts of its faces together."]}}